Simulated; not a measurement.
{"formula": "Al2CrS4", "space_group": "I-4", "property": "altermagnetism and spin splitting", "method": {"name": "r²SCAN", "program": "dft", "known_error": "Its classing of a given order agreed with a second analysis for all 137 antiferromagnets in our tests, so it is as sure as the calculated order and structure."}, "notes": ["These values belong to the calculated collinear order, which may well not be the real one, and another order would have others.", "In the calculated order, spins are opposed in half of the Cr–Cr pairs at 5.70 Å and in half at 6.20 Å. The real crystal's pattern can be another.", "The remaining notes are on the crystal's structure and ground state.", "r²SCAN can choose the wrong magnetic order, or give one to a crystal that really has none."], "caution": "The crystal's structure or ground state is in some doubt; see the notes after the results.", "values": {"is_altermagnet": false, "largest_spin_moment_within_a_sphere_μB": 3.36}, "structure": {"cell": {"a": 5.701, "c": 9.43}, "sites": [["Al", "2a", 0, 0, 0], ["Al", "2c", 0, 0.5, 0.25], ["Cr", "2b", 0, 0, 0.5], ["S", "8g", 0.2265, 0.2494, 0.1253]], "relaxed_in": "r²SCAN", "starting_structure": "a calculated one from the Alexandria database"}, "ground_state": {"method": "r²SCAN", "program": "dft", "energy_above_hull_meV_per_atom": 64, "magnetic_order": "antiferromagnetic"}, "notes_on_the_results": {"notes": ["It isn't an altermagnet, since a translation takes one spin's atoms to the other's, which makes the two spins' bands the same at every k-point. None of the orders that were searched is one.", "The remaining notes are on the crystal's structure and ground state.", "Another structure of this formula, one from the Materials Project in space group Imma, lies 31 meV per atom below the crystal.", "Without a U, the gap in r²SCAN of a compound with moments on an open d shell can be several times too narrow."]}}